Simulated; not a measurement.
{"step": "Si2H6* + I* → SiH3SiH2* + HI*", "face": "tetragonal MoSi₂(110)", "about": "Part of a network of reactions for the thermal atomic layer deposition of MoSi2 on itself. The slab was cut from the crystal at rev-vdW-DF2's lattice (a = 3.215, c = 7.867 Å), and is 6.8 Å thick, with its lowest 50% of atoms held and Mo and Si outermost. In rev-vdW-DF2 its surface energy is 8% above that of the lowest face that was tried, (112), at chemical potentials midway between those of the film's equilibria with its two neighbouring solids. In rev-vdW-DF2's tests of this slab with Cl, CO and an adatom, a finer k-mesh than the energies' moved an energy of adsorption by up to 0.005 eV (0.2%), a wider cell (where the site was the same) by 0.007 eV (0.3%), and more held layers by 0.04 eV (2.1%), where the percentages are of those energies' mean size. The film is taken to be this form of the crystal, though it may grow in another, or be amorphous.", "method": "Plane-wave PAW DFT in our DFT code. rev-vdW-DF2 made the structures and vibrations, from starts that learned potentials proposed, and r²SCAN+rVV10, optB88-vdW and RPBE are single points on those structures. optB88-vdW is close kin to rev-vdW-DF2, so their agreement shows little, and RPBE has no dispersion, so it binds large fragments too weakly. A star marks what is adsorbed. Each fragment is alone in its cell on a clean face, where a film that grows is crowded and rough. Energies are electronic, with no zero-point energy unless they say so. The slab is Mo28Si56, with its lowest 42 atoms held, in a cell of 1.25 nm² by 22.5 Å, with a dipole correction. Its k-mesh is 2×2 shifted for structures and 3×3 for energies, which are extrapolated from a Gaussian smearing of 0.2 eV. Each energy had a search for lower electronic states. rev-vdW-DF2's also tested for a magnet, and the other methods have spin only where it found one. Wavenumbers are with the slab held still, so by the reduced mass the stretch of a bond to one of its atoms is too low, by up to about half where that atom is much the lighter. Reactants and products are each at their lowest found, and apart, from runs that aren't among those timed here. For a metal complex that any cycle doses, a whole silane, H2, O2, O3 and N2O, that is only among the forms in which it lands from the gas. Atoms count as bonded within 1.22 times the sum of their covalent radii plus 0.1 Å, and hollows of different stacking aren't told apart.", "search": "The learned potential PET-MAD began 18 scans and 40 guesses with the bonds half made, and refined the lowest, which it also tried at 24 other places. Another learned potential climbed from 32 copies of the lowest tops. DFT tried 2 of the lowest paths, and a lower one may exist. Moves between sites and conformers are taken to be faster than the step. One calculator jumped between all these structures, which is the likely cause of any warning on its trajectory's energy.", "known_errors": ["Against 15 barriers of small molecules on Ru, Rh, Ir and NiAl, derived from measurements (three are those of functionals that match molecular beams, one of them RPBE), the mean absolute error was 0.41 eV (46% of the mean size) in rev-vdW-DF2, 0.50 (55%) in r²SCAN+rVV10, 0.35 (39%) in optB88-vdW and 0.16 (18%) in RPBE. On average rev-vdW-DF2 put the 7 from the gas 0.56 eV (77%) too low, the 5 splittings on the surface 0.29 eV (31%) too low and the 3 recombinations 0.28 eV (22%) too high. In rev-vdW-DF2, 29 differences between them of over 0.2 eV (0.87 on average) were 58% off, and 86% had the right sign. So rev-vdW-DF2 missed our pass mark (0.2 eV and 25%, with differences under 50% off and 85% right in sign). RPBE met it. Trends between faces are barely tested. No measured case had a halogen, a precursor or a large ligand, or was on Mo or a silicide.", "A random 162 steps were searched again on PET-MAD alone, about three times as hard and from another seed. In rev-vdW-DF2 its top was over 0.1 eV lower (about 14% of a typical barrier) in 24, and that much higher in 11. Only 10 of the lower ones were converged saddles that lead to the products, and those were at most 0.5 eV lower.", "As a test of the program alone, VASP made r²SCAN+rVV10 single points on the same structures for 1099 steps of smaller fragments without spin. Its barriers differed from our DFT code's by a mean 0.004 eV (0.6% of their mean size), and by at most 0.03."], "outcome": "The top is a saddle that was converged on DFT's forces, with a negative curvature along its mode. DFT relaxations from its two sides gave the structures before and after it. Those could stop at 0.05 eV/Å, so either may be a shelf and no true minimum. DFT also followed that first stretch, and its top lies 0.70 eV lower in rev-vdW-DF2, though that is no converged saddle.", "top_above_the_reactants_eV": {"rev-vdW-DF2": 1.08, "r²SCAN+rVV10": 1.22, "optB88-vdW": 1.16, "RPBE": 1.18, "range": "0.14 eV, 12% of their mean size (0.14 eV without RPBE)"}, "rates": {"about": "By transition-state theory, at kT/h over the highest in free energy of the top and the two sides, with no tunnelling, diffusion or count of equivalent paths. Where two fragments meet, a constant is per site, and is to be multiplied by both coverages. The adsorbate's atoms vibrate harmonically on a rigid slab, with imaginary modes and those under 50 cm⁻¹ raised to that, which understates the entropy of what is loosely bound.", "°C": [200, 300, 400], "forward": {"rev-vdW-DF2_zero_point_change_to_the_top_eV": -0.1, "rev-vdW-DF2_prefactor_over_the_top_at_300_°C_per_s": "5.0e+12", "log10_rate_constant_per_s": {"rev-vdW-DF2": [2.2, 4.1, 5.5], "r²SCAN+rVV10": [0.7, 2.9, 4.4], "optB88-vdW": [1.4, 3.4, 4.8], "RPBE": [1.1, 3.2, 4.7], "range": [1.5, 1.2, 1.1], "range_without_RPBE": [1.5, 1.2, 1.1]}}, "backward": {"rev-vdW-DF2_zero_point_change_to_the_top_eV": -0.04, "rev-vdW-DF2_prefactor_over_the_top_at_300_°C_per_s": "3.9e+12", "log10_rate_constant_per_s": {"rev-vdW-DF2": [10.9, 11.2, 11.4], "r²SCAN+rVV10": [9.3, 9.9, 10.4], "optB88-vdW": [11.2, 11.4, 11.6], "RPBE": [10.5, 10.9, 11.1], "range": [1.9, 1.5, 1.2], "range_without_RPBE": [1.9, 1.5, 1.2]}}}, "in_rev-vdW-DF2": {"apart": {"Si2H6*": "Si to 1 Mo and 1 Si (×2); H to 1 Mo (×2)", "I*": "I to 1 Mo", "HI*": "I to 1 Mo", "SiH3SiH2*": "Si to 1 Mo and 2 Si; H to 1 Mo (×2); Si to 1 Mo and 1 Si"}, "along_the_path": {"before": {"eV_against_the_top_on_the_structures_mesh": -0.7, "parting_Si5–H8_Å": 1.6, "forming_H8–I9_Å": 2.81, "bonded": "Si to 1 Mo and 1 Si; H to 1 Mo (×2); Si to 1 Mo and 2 Si; H to 1 Si; I to 1 Mo"}, "top": {"eV_against_the_top_on_the_structures_mesh": 0.0, "parting_Si5–H8_Å": 2.34, "forming_H8–I9_Å": 1.7, "bonded": "Si to 1 Mo and 1 Si; H to 1 Mo (×2); Si to 1 Mo and 2 Si; I to 1 Mo"}, "after": {"eV_against_the_top_on_the_structures_mesh": -0.06, "parting_Si5–H8_Å": 2.73, "forming_H8–I9_Å": 1.68, "bonded": "Si to 1 Mo and 1 Si; H to 1 Mo (×2); Si to 1 Mo and 2 Si; I to 1 Mo"}}, "at_the_top": {"bonds_to_the_slab_Å": {"Si1–Mo(s)": [2.63], "Si1–Si(s)": [2.88], "H3–Mo(s)": [1.8], "Si5–Si(s)": [2.44, 2.79], "Si5–Mo(s)": [2.52], "H6–Mo(s)": [1.77], "I9–Mo(s)": [2.84]}, "own_bonds_Å": {"Si1–H2": 1.5, "Si1–H3": 1.74, "Si1–H4": 1.51, "Si1–Si5": 2.37, "Si5–H6": 1.9, "Si5–H7": 1.52, "H8–I9": 1.7}, "bader_charge_e": -0.48, "bader_charges_e": {"Si1": 1.63, "H2": -0.66, "H3": -0.47, "H4": -0.64, "Si5": 0.64, "H6": -0.35, "H7": -0.63, "H8": -0.03, "I9": 0.03}, "work_function_eV": {"clean": 4.45, "with_it": 4.49}, "d_band_centre_of_the_bonded_atoms_when_clean_eV": -0.11, "largest_move_of_a_slab_atom_Å": 0.18, "wavenumbers_cm-1": "194i 31 91 99 113 141 177 214 287 327 352 371 394 458 475 534 676 690 755 918 982 1600 1636 1675 1989 2035 2079", "structure_Å": "Si1 0.00 0.00 2.39; H2 -1.05 -0.86 3.03; H3 -1.04 1.17 1.64; H4 0.36 1.02 3.44; Si5 2.11 -1.03 2.07; H6 3.33 -2.43 1.67; H7 2.92 -0.98 3.35; H8 2.87 1.03 2.87; I9 3.71 2.50 2.76; Si(s) 0.28 -1.66 0.05; Mo(s) -0.53 0.85 -0.05; Si(s) 2.11 0.47 0.14; Mo(s) 2.92 -2.16 -0.04; Mo(s) 3.81 2.38 -0.08"}}, "run_times": ["a search for a fragment's poses with the learned potential PET-MAD (92 atoms): 414 s on 16 vCPUs (AMD EPYC).", "a search for a step's saddles with the learned potential PET-MAD (93 atoms): 1,709 s on 16 vCPUs (Intel Xeon).", "rev-vdW-DF2 search for a saddle and its ends in our DFT code, with the learned potential PET-MAD choosing the steps, 2 runs (93 atoms): 586 to 962 s each on 16 vCPUs (AMD EPYC).", "rev-vdW-DF2 relaxation of a slab in our DFT code (84 atoms): 23 s on 16 vCPUs (AMD EPYC).", "rev-vdW-DF2 single point on a slab in our DFT code, with a search for lower electronic states, 3 runs (84 to 93 atoms): 35 to 324 s each on 16 vCPUs (AMD EPYC, Intel Xeon).", "r²SCAN+rVV10 single point on a slab in our DFT code, with a search for lower electronic states, 2 runs (84 to 93 atoms): 151 to 251 s each on 16 vCPUs (AMD EPYC, Intel Xeon).", "optB88-vdW single point on a slab in our DFT code, with a search for lower electronic states, 2 runs (84 to 93 atoms): 51 to 63 s each on 16 vCPUs (AMD EPYC, Intel Xeon).", "RPBE single point on a slab in our DFT code, with a search for lower electronic states, 2 runs (84 to 93 atoms): 36 to 101 s each on 16 vCPUs (AMD EPYC, Intel Xeon).", "searches for saddles and their ends with a learned potential, and not DFT (93 atoms): 22 s on one shared H100.", "rev-vdW-DF2 force constants of an adsorbate by finite differences in our DFT code, 2 runs (93 atoms): 423 to 554 s each on 16 vCPUs (AMD EPYC, Intel Xeon)."]}